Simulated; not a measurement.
{"formula": "Sr2CrMoO6", "space_group": "C2/m", "property": "surface energy and band edges", "of": {"face": "(2 0 -1)", "terminations": ["Cr, with 2 O at 1.04 Å beneath it as cut", "2 O, with Sr at 0.08 Å beneath it as cut"]}, "method": {"name": "r²SCAN+U (U = 1 eV on Cr and 2.7 eV on Mo) on a slab", "program": "dft"}, "notes": ["Those differ slightly, which adds to the error of any difference between the runs, and can by itself fail a check.", "The cut breaks 22.5 Sr–O (2.65 to 2.98 Å) and 11.3 Cr–O (1.96 to 1.97 Å) bonds per nm², for the two new faces together.", "The slab's two sides differ, so its energy and stress are their means, and any pair of numbers is in the order of the terminations.", "With a U, the d or f electrons at a face may have several states, and no other was sought.", "The slab is bare and stoichiometric. A learned potential (PET-OMat) chose its cut.", "The remaining notes are on the crystal's structure and ground state.", "The gap in r²SCAN+U may be too narrow, but a U on Mo or W can also open a gap in a crystal that is really a metal.", "r²SCAN+U can choose the wrong magnetic order, or give one to a crystal that really has none.", "With a U, an order of the d orbitals can distort a crystal far more than it really does."], "caution": "Some of these results are doubtful; see the notes after them.", "values": {"mean_surface_energy_J_per_m2": null, "ionisation_energy_eV": null, "electron_affinity_eV": null}, "structure": {"cell": {"a": 9.513, "b": 5.594, "c": 5.608, "beta": 126.12}, "sites": [["Sr", "4i", 0.2501, 0, 0.7479], ["Cr", "2a", 0, 0, 0], ["Mo", "2d", 0, 0.5, 0.5], ["O", "4i", 0.2541, 0, 0.2198], ["O", "8j", 0.0184, 0.2486, 0.2666]], "relaxed_in": "r²SCAN+U (U = 1 eV on Cr and 2.7 eV on Mo)", "starting_structure": "a calculated one from the Open Quantum Materials Database", "slab": {"atoms": 100, "thickness_A": 22.7, "surface_cell": {"a": 5.59, "b": 9.51, "gamma": 90.0}}}, "ground_state": {"method": "r²SCAN+U", "program": "dft", "energy_above_hull_meV_per_atom": 0, "magnetic_order": "antiferromagnetic"}, "notes_on_the_results": {"notes": ["As cut, the slab has an electric field inside, from a polar cut or from charge that passes between its sides, and it wasn't relaxed. Another termination of this face needn't have one. Such a field tilts a slab's levels, and makes its energy depend on its thickness. So its figures are unreliable, and none is given as a value.", "The remaining notes are on the crystal's structure and ground state.", "The crystal's relaxation began in space group Fm-3m with 10 atoms in the primitive cell, and didn't keep that symmetry."], "on_the_method": {"known_error": "None applies, since it gives no value."}}, "run_times": {"this_property": ["The learned potential PET-OMat, first guess at the structure, which DFT may not use (20 atoms): 8 s on 4 vCPUs (Intel Xeon).", "The learned potential PET-OMat, screening and relaxations of candidate slabs, 4 runs: from 1.9 min (at most 96 atoms, 1 face) to 13 min (at most 200 atoms, 3 faces) on 16 vCPUs (AMD EPYC), summing to 21 min.", "r²SCAN+U relaxation in a fixed cell, 12 runs (spin-polarised): from 81 s (20 atoms, 144 k-points, 5 steps) to 15 min (100 atoms, 12 k-points, cell with vacuum, 9 steps) on 16 vCPUs (AMD EPYC), summing to 72 min.", "r²SCAN+U relaxation in a fixed cell (100 atoms, 28 k-points, spin-polarised, cell with vacuum, 8 steps): 15 min on 32 vCPUs (AMD EPYC).", "r²SCAN+U single point, 20 runs (spin-polarised): from 15 s (20 atoms, 144 k-points) to 23 min (100 atoms, 18 k-points, cell with vacuum) on 16 vCPUs (AMD EPYC), summing to 96 min.", "r²SCAN+U single point, 2 runs (100 atoms, 60 k-points, spin-polarised, cell with vacuum): 16 to 20 min each on 32 vCPUs (AMD EPYC).", "r²SCAN+U single point with band energies, 4 runs (spin-polarised): from 11 s (20 atoms, 80 k-points, bands at 1 k-point) to 12 min (100 atoms, 18 k-points, bands at 22 k-points, cell with vacuum) on 16 vCPUs (AMD EPYC), summing to 31 min.", "r²SCAN+U single point with band energies (20 atoms, 36 k-points, bands at 1 k-point, spin-polarised): 19 s on 4 vCPUs (AMD EPYC).", "HSE06 single point with band energies (20 atoms, 36 k-points, bands at 2 k-points, spin-polarised): 58 s on 16 vCPUs (AMD EPYC).", "PBEsol+U single point, 2 runs (20 atoms, 12 k-points, spin-polarised): 9 s each on 4 vCPUs (AMD EPYC).", "PBEsol+U search for the lowest filling of the orbitals (20 atoms, 12 k-points, spin-polarised, light settings): 34 s on 4 vCPUs (AMD EPYC).", "HSE06 single point with band energies (20 atoms, 36 k-points, bands at 2 k-points, spin-polarised): 3.8 min on 16 vCPUs (AMD EPYC).", "HSE06 single point, unfinished (80 atoms, 6 k-points, spin-polarised, cell with vacuum): 5.0 h on 32 vCPUs (AMD EPYC).", "HSE06 single point, unfinished, 2 runs (60 atoms, spin-polarised, cell with vacuum): 7.1 h (12 k-points) and 20 h (6 k-points) on 16 vCPUs (AMD EPYC).", "r²SCAN+U relaxation in a fixed cell (20 atoms, 900 k-points, spin-polarised, 4 steps): 57 min on 16 vCPUs (AMD EPYC).", "HSE06 single point (60 atoms, 6 k-points, spin-polarised, cell with vacuum): 74 min on 16 vCPUs (AMD EPYC).", "Together these used 715 vCPU-hours.", "These runs were for 6 cuts of its faces together."]}}